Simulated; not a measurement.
{"formula": "MnCoAs2", "space_group": "Pnnm", "property": "a calculation that gave no result", "of": {"calculation": "magnetocrystalline anisotropy", "settings": {"functional": "r2SCAN", "self-consistent": false}}, "method": {"name": "magnetocrystalline anisotropy, for the crystal as relaxed in r²SCAN", "program": "dft"}, "notes": ["The remaining notes are on the crystal's structure and ground state.", "The crystal's relaxation began in space group Pmn2_1 with 8 atoms in the primitive cell, and ended within 0.03 Å of the higher symmetry of space group Pnnm.", "r²SCAN puts the magnetic metals Cr, Fe and Co too low in energy beside many of their compounds, so one that has been made can seem unstable, most of all where that element is among its competing phases.", "r²SCAN can give a metal moments that are too large, or that the real one lacks, and can choose the wrong order."], "structure": {"cell": {"a": 5.23, "b": 6.378, "c": 3.723}, "sites": [["Mn", "2a", 0, 0, 0], ["Co", "2d", 0, 0.5, 0.5], ["As", "4g", 0.2348, 0.3387, 0]], "relaxed_in": "r²SCAN", "starting_structure": "a calculated one from the Open Quantum Materials Database"}, "ground_state": {"method": "r²SCAN", "program": "dft", "energy_above_hull_meV_per_atom": 60, "magnetic_order": "ferromagnetic"}, "notes_on_the_results": {"notes": ["The anisotropy is not settled, since the spins' response to spin–orbit coupling comes out unstable. An unstable response may be the method's fault, or the calculated collinear order may be no minimum."]}, "run_times": {"this_calculation": ["r²SCAN single point with force-theorem magnetic anisotropy, stopped by an error, 3 runs (8 atoms, 350 k-points, spin-polarised): 40 to 54 s each on 16 vCPUs (Intel Xeon), summing to 2.4 min."]}}